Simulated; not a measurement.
{"formula": "Mg5NiRh4", "space_group": "P4/mmm", "property": "Bader charges", "method": {"name": "r²SCAN, with Bader's analysis of the density", "program": "our DFT code", "known_error": "In our tests on over 100 crystals, our DFT code's and VASP's mean charges of an element differed by 0.01 e in the median, and by about 0.3 e at most, in perchlorates, where our DFT code's match a calculation with all the electrons."}, "notes": ["Sites are numbered by element in the order of the structure's list, and are given only where an element's atoms differ by 0.05 e or more.", "A Bader charge is not an oxidation state: in a salt it's usually smaller, and in an alloy it also counts how the atoms share the space.", "Our own script averages the atoms' charges, and gives any maximum of the density on a bond between two like atoms of a non-metal or metalloid to those atoms.", "Electrons between the atoms, as in an electride, count as an atom's unless the density has a maximum there."], "caution": "The crystal's structure or ground state is in some doubt; see the notes after the results.", "structure": {"cell": {"a": 3.09, "c": 15.257}, "sites": [["Mg", "1a", 0, 0, 0], ["Mg", "2g", 0, 0, 0.2023], ["Mg", "2g", 0, 0, 0.4022], ["Ni", "1d", 0.5, 0.5, 0.5], ["Rh", "2h", 0.5, 0.5, 0.1013], ["Rh", "2h", 0.5, 0.5, 0.3052]], "relaxed_in": "r²SCAN", "starting_structure": "a calculated one from the Alexandria database"}, "values": {"mean_charges_e": {"Mg": 1.58, "Ni": -1.34, "Rh": -1.64}, "charges_of_unlike_sites_e": {"Rh1": -1.6, "Rh2": -1.68}, "mean_basin_volumes_Å3": {"Mg": 5.2, "Ni": 21.5, "Rh": 24.6}}, "ground_state": {"method": "r²SCAN", "program": "our DFT code", "energy_above_hull_meV_per_atom": 16, "magnetic_order": "antiferromagnetic", "kind_of_order_is_decided_in_this_method": false}, "notes_on_the_results": {"notes": ["The remaining notes are on the crystal's structure and ground state.", "The magnetic order is undecided, since the lowest states are too close to rank with confidence. DFT often gives a metal weak moments that the real one lacks, so this one's may not be real."]}, "run_times": {"this_property": ["Our DFT code, r²SCAN single point with Bader charges (20 atoms, 288 k-points, spin-polarised): 75 s on 16 vCPUs (AMD EPYC)."]}}